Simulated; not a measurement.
{"formula": "BaBPO5", "space_group": "P3_121", "property": "Seebeck coefficient against doping and temperature", "of": {"carriers": "holes"}, "method": {"name": "Boltzmann equation at a constant relaxation time, on r²SCAN's bands with spin–orbit coupling", "program": "The DFT code and BoltzTraP2 26.3.1", "known_error": "In our only tests with gaps over 1 eV in r²SCAN, on three oxides and TiCoSb, whose gaps reach 2.2 eV, it fell short of all 14 measured coefficients, typically by a third."}, "notes": ["BoltzTraP2 interpolated the bands from 69 k-points that symmetry leaves distinct, and misses further points near the edges by about 1 meV.", "Each mass is that of one parabolic band with as many holes and the same conductivity or Seebeck coefficient.", "The values without an axis are for grains of all orientations side by side.", "While one sign of carrier conducts, the coefficient depends on how the relaxation time changes with energy, and not on its length. The second set of values has scattering in proportion to the density of states, which in doped crystals missed measurements by more, nearly always falling short, and sometimes had the wrong sign.", "The highest power factor is sought among the dopings of 10¹⁷ to 10²¹ per cm³ that give the coefficient the carriers' own sign, and leave the Fermi level within 0.5 eV of the gap.", "Doping only moves the Fermi level in the static crystal's bands, which is crude at 10²¹ per cm³. Phonon drag and polarons are left out, and whether the crystal can be so doped or so heated isn't calculated.", "The remaining notes are on the crystal's structure and ground state.", "The gap in r²SCAN is typically 20 to 30% too narrow, by our tests."], "values": {"net_doping_per_cm3": [1e+18, 1e+19, 1e+20, 1e+21], "seebeck_coefficient_microvolt_per_K": {"300 K": [616, 418, 231, 81], "600 K": [700, 501, 304, 110], "900 K": [730, 532, 333, 132]}, "seebeck_coefficient_with_scattering_by_density_of_states_microvolt_per_K": {"300 K": [534, 337, 154, 56], "600 K": [643, 445, 251, 84], "900 K": [692, 494, 297, 106]}, "seebeck_coefficient_by_axis_microvolt_per_K": {"a": {"300 K": [572, 374, 182, 8], "600 K": [644, 446, 249, 60], "900 K": [698, 500, 302, 120]}, "c": {"300 K": [632, 434, 248, 91], "600 K": [711, 513, 315, 117], "900 K": [735, 537, 338, 134]}}, "conductivity_over_relaxation_time_1e18_per_ohm_m_s": {"300 K": [0.013, 0.13, 1.2, 9.5], "600 K": [0.0095, 0.095, 0.93, 7.5], "900 K": [0.007, 0.07, 0.69, 5.6]}, "conductivity_over_relaxation_time_by_axis_1e18_per_ohm_m_s": {"a": {"300 K": [0.0052, 0.052, 0.46, 1.7], "600 K": [0.0025, 0.025, 0.23, 1.2], "900 K": [0.0015, 0.015, 0.14, 0.93]}, "c": {"300 K": [0.029, 0.29, 2.8, 25], "600 K": [0.024, 0.24, 2.3, 20], "900 K": [0.018, 0.18, 1.8, 15]}}, "fermi_level_below_the_valence_band_top_eV": {"300 K": [-0.12, -0.06, 0.01, 0.11], "600 K": [-0.3, -0.18, -0.06, 0.09], "900 K": [-0.51, -0.33, -0.15, 0.05]}, "conductivity_mass_in_electron_masses": {"300 K": [2.2, 2.2, 2.3, 3.0], "600 K": [3.0, 3.0, 3.0, 3.8], "900 K": [4.0, 4.0, 4.1, 5.0]}, "seebeck_mass_in_electron_masses": {"300 K": [2.6, 2.6, 2.7, 2.8], "600 K": [2.5, 2.5, 2.5, 2.0], "900 K": [2.1, 2.1, 2.1, 1.7]}, "highest_power_factor_over_relaxation_time_1e10_W_per_m_K2_s": {"300 K": 8.5, "600 K": 12, "900 K": 12}, "doping_at_that_power_factor_per_cm3": {"300 K": 4e+20, "600 K": 4e+20, "900 K": 5e+20}, "seebeck_coefficient_at_that_power_factor_microvolt_per_K": {"300 K": 138, "600 K": 186, "900 K": 197}, "gap_of_these_bands_eV": 6.4}, "structure": {"cell": {"a": 7.136, "c": 6.996}, "sites": [["Ba", "3a", 0.3939, 0, "1/3"], ["B", "3a", 0.9068, 0, "1/3"], ["P", "3b", 0.389, 0, "5/6"], ["O", "3b", 0.9596, 0, "5/6"], ["O", "6c", 0.1391, 0.3216, 0.0368], ["O", "6c", 0.1432, 0.5702, 0.2994]], "relaxed_in": "r²SCAN", "starting_structure": "a calculated one from the Materials Project"}, "ground_state": {"method": "r²SCAN", "program": "dft", "energy_above_hull_meV_per_atom": 0, "magnetic_order": "none"}, "notes_on_the_results": {"notes": ["The bands have a gap of 6.40 eV, against a gap of 6.40 eV without spin–orbit coupling.", "Within 0.3 eV of their top, the valence bands have maxima at Γ (one valley)."]}, "run_times": {"this_property": ["r²SCAN+SOC single point with band energies, 3 runs (24 atoms, 48 k-points): from 48 s (bands at 12 k-points) to 60 s (bands at 61 k-points) on 16 vCPUs (Intel Xeon), summing to 2.7 min.", "BoltzTraP2, band interpolation and Boltzmann transport (24 atoms, 24 bands, 69 irreducible k-points): 5 s on 4 vCPUs (AMD EPYC).", "BoltzTraP2, band interpolation and search for valleys (24 atoms, 24 bands, 69 irreducible k-points): 2 s on 4 vCPUs (AMD EPYC).", "Together these used 44 vCPU-minutes."]}}